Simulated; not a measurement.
{"material": "amorphous Sb₂₅Se₄₄S₃₁", "nominal_atomic_percent": {"S": 31.0, "Sb": 25.0, "Se": 44.0}, "how_its_cells_were_made": "A learned potential (a NEP) cooled 6 melts of about 100 atoms (starting temperature 1200 K) at 0.7 K/ps, under 0.3 GPa, and another, PET-MAD, annealed them. VASP, in r²SCAN+rVV10 without spin, then relaxed each glass's atoms and volume at 0 K. The melts were cooled under a load, which was chosen to bring six trial glasses near their measured densities. So fast a quench leaves more disorder than a real glass has, and the composition may really crystallise or unmix.", "cell": "Number 5 of 6. One cell's values scatter about the glass's.", "atoms_in_the_cell": {"S": 30, "Sb": 24, "Se": 43}, "structure": {"method": "A learned potential's quench, last relaxed in r²SCAN+rVV10 by our DFT code.", "cubic_cell_side_angstrom": 14.099, "positions_angstrom": {"S": [[1.57, 0.13, 0.7], [4.87, 9.56, 5.16], [10.81, 7.41, 10.03], [9.25, 8.66, 9.59], [9.1, 2.93, 8.28], [2.1, 11.43, 3.65], [5.68, 0.84, 0.71], [1.41, 8.19, 4.58], [0.6, 2.82, 13.01], [9.87, 8.44, 2.15], [9.36, 2.1, 0.7], [3.52, 3.47, 5.19], [0.31, 4.67, 12.18], [7.63, 4.83, 5.58], [12.72, 6.73, 7.31], [5.55, 3.1, 8.05], [3.49, 13.39, 8.5], [12.27, 8.46, 6.32], [1.09, 5.39, 9.24], [7.49, 7.33, 13.69], [2.16, 10.43, 0.14], [7.94, 2.63, 11.09], [8.6, 13.26, 13.18], [6.05, 1.8, 6.58], [9.71, 2.37, 6.44], [0.0, 8.45, 3.13], [2.29, 3.76, 9.54], [12.63, 14.07, 12.27], [8.11, 5.09, 2.26], [12.23, 9.88, 7.81]], "Sb": [[5.04, 2.31, 2.86], [9.42, 9.96, 0.27], [1.0, 12.28, 5.68], [10.15, 1.57, 11.78], [9.91, 10.61, 8.12], [11.86, 12.46, 10.49], [6.06, 9.77, 10.92], [4.2, 6.02, 0.08], [4.13, 9.33, 7.57], [1.59, 11.81, 9.62], [0.58, 12.27, 13.47], [7.42, 4.77, 8.01], [6.45, 13.55, 11.9], [6.91, 3.48, 13.16], [1.12, 8.53, 13.06], [0.11, 1.43, 10.96], [9.48, 3.13, 2.94], [8.17, 14.06, 1.46], [4.61, 12.79, 1.55], [4.46, 4.74, 10.39], [9.97, 6.22, 1.08], [2.23, 4.76, 3.43], [14.02, 10.92, 2.58], [3.53, 8.6, 3.3]], "Se": [[6.55, 12.51, 6.43], [13.6, 13.27, 8.71], [12.22, 4.94, 12.01], [12.88, 8.31, 0.21], [1.98, 6.95, 1.03], [4.98, 11.76, 12.93], [5.55, 8.33, 0.12], [13.14, 2.57, 5.22], [6.49, 8.79, 8.43], [4.49, 2.99, 12.26], [7.04, 6.96, 5.36], [11.92, 5.43, 2.72], [0.27, 0.48, 2.46], [1.37, 10.19, 7.36], [6.94, 11.87, 2.28], [11.81, 3.22, 10.43], [7.27, 11.88, 10.07], [2.08, 13.57, 11.68], [2.25, 1.7, 5.75], [11.32, 3.83, 5.86], [3.84, 6.7, 7.5], [10.28, 13.05, 2.66], [10.24, 0.24, 9.54], [14.01, 10.4, 11.04], [2.88, 3.16, 1.53], [12.79, 11.67, 4.78], [7.44, 5.85, 12.03], [4.16, 0.13, 3.82], [9.09, 9.96, 5.72], [10.95, 5.93, 8.39], [13.07, 3.94, 1.3], [0.54, 2.5, 7.11], [11.36, 9.23, 12.72], [7.87, 1.23, 3.79], [1.65, 6.06, 7.18], [12.46, 1.63, 1.69], [3.5, 6.7, 11.7], [3.49, 9.85, 10.21], [4.1, 12.14, 6.86], [9.34, 7.67, 5.61], [7.07, 0.15, 7.76], [11.21, 11.76, 0.95], [4.48, 6.12, 3.45]]}}, "density": {"method": "The volume that VASP's r²SCAN+rVV10 gave after the learned potential's quench.", "known_error": "It was about 4% under the measured density in 32 chalcogenide glasses and films.", "g_per_cm3": 4.31}, "thermal_conductivity": {"method": "Calculated by the harmonic theory of Allen and Feldman, in r²SCAN+rVV10 without spin, by our plane-wave PAW DFT code. That relaxed the cell's atoms again at its volume, to 0.003 eV/Å, and found its force constants by perturbation theory, at 300 eV and Γ. They were interpolated to 4×4×4 wavevectors. The long-ranged forces of the Born charges are left out in this cell, where the filled and empty levels at that k-point, which may be a defect's, lie within 0.5 eV, and the levels there are smeared by 0.05 eV. A mode's diffusivity sums its couplings to the others by the heat flux, and we gave that sum's delta function a Gaussian's standard deviation of 0.42 meV, which is four spacings of the lower half of the modes. The modes have Bose–Einstein statistics, and the structure is frozen at every temperature. Anharmonicity, the long free paths of sound waves, any electrons' heat and a film's interfaces are left out.", "known_error": "It usually reads low, and it failed its check on changes. For about 35 chalcogenide glasses and films at room temperature, it gave a median of about 0.75 of the measured value, and 0.6 to 1.15 for eight in ten. Most bulk selenides read about 0.7, as did Ge₂Sb₂Te₅, the best-measured film, while one laboratory's films and two Te-rich glasses mostly read high. It followed the changes among bulk Ge–Ga–Se glasses, but among like tellurides it did worse than assuming none. Other temperatures are unchecked, and many such glasses soften or crystallise below 600 K.", "at_300_k_w_per_m_k": 0.145, "along_x_y_and_z_at_300_k_w_per_m_k": [0.148, 0.147, 0.138], "by_temperature_w_per_m_k": {"100 K": 0.133, "150 K": 0.14, "200 K": 0.142, "250 K": 0.144, "300 K": 0.145, "400 K": 0.145, "500 K": 0.146, "600 K": 0.146}}, "run_times": ["r²SCAN+rVV10 relaxation, perturbation theory and Allen–Feldman sums in our DFT code (97 atoms): 735 s on 16 vCPUs (AMD EPYC)."]}